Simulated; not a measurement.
{"formula": "Ba5TeS4", "space_group": "C2/m", "property": "dielectric response", "method": {"name": "r²SCAN perturbation theory for the field, and r²SCAN+rVV10 finite displacements for the vibrations, at 0 K", "program": "dft", "known_error": "In our tests against measurements, in r²SCAN, electronic permittivities of main-group and closed-shell compounds were typically 4% too high (65 crystals), and static ones under 20 were 4% off (85, mostly measured at room temperature)."}, "notes": ["The indices and the reflectance, at normal incidence, hold well below the gap and above the vibrations, and the polarisability is by Clausius and Mossotti's relation. A single permittivity is a mean over directions, and the single index and the reflectance follow from the mean electronic permittivity. The principal indices are listed lowest first, and the birefringence is their spread.", "Tensors have x along a and y in the plane of a and b, and a Born tensor is that of the atom at its site's listed position, with a row for each direction of the field. An element's sites are numbered in the structure's order.", "The listed frequencies are harmonic, at Γ and transverse, with each degenerate set given once. Stability away from Γ wasn't calculated.", "The values leave out spin–orbit coupling.", "The remaining notes are on the crystal's structure and ground state.", "The gap in r²SCAN+rVV10 is typically 20 to 30% too narrow, by our tests.", "With spin–orbit coupling a gap in r²SCAN+rVV10 is usually too narrow, so it needn't be nearer the real one than the gap without."], "structure": {"cell": {"a": 15.266, "b": 4.602, "c": 11.308, "beta": 119.46}, "sites": [["Ba", "2a", 0, 0, 0], ["Ba", "4i", 0.2048, 0, 0.8124], ["Ba", "4i", 0.3913, 0, 0.6101], ["Te", "2c", 0, 0, 0.5], ["S", "4i", 0.2019, 0, 0.2937], ["S", "4i", 0.4029, 0, 0.0996]], "relaxed_in": "r²SCAN+rVV10", "starting_structure": "a calculated one from the Alexandria database"}, "values": {"static_permittivity": 13.1, "electronic_permittivity": 4.67, "ionic_permittivity": 8.4, "refractive_index": 2.16, "principal_refractive_indices": [2.157, 2.16, 2.166], "birefringence": 0.008, "reflectance_below_the_gap": 0.135, "electronic_polarisability_Å3_per_formula_unit": 45.4, "static_permittivity_tensor": [[12.8, 0, 0.3], [0, 12.9, 0], [0.3, 0, 13.5]], "electronic_permittivity_tensor": [[4.67, 0, 0], [0, 4.69, 0], [0, 0, 4.65]], "born_charges_e": [{"site": "Ba1", "mean": 2.59, "tensor": [[2.56, 0, -0.06], [0, 2.59, 0], [0.01, 0, 2.63]]}, {"site": "Ba2", "mean": 2.57, "tensor": [[2.54, 0, 0.07], [0, 2.53, 0], [0.07, 0, 2.64]]}, {"site": "Ba3", "mean": 2.54, "tensor": [[2.6, 0, -0.06], [0, 2.59, 0], [-0.08, 0, 2.45]]}, {"site": "Te", "mean": -2.34, "tensor": [[-2.38, 0, 0.01], [0, -2.32, 0], [0.05, 0, -2.31]]}, {"site": "S1", "mean": -2.63, "tensor": [[-2.66, 0, 0.04], [0, -2.68, 0], [0.05, 0, -2.56]]}, {"site": "S2", "mean": -2.61, "tensor": [[-2.58, 0, -0.02], [0, -2.58, 0], [-0.06, 0, -2.68]]}], "infrared_active_frequencies_cm-1": [55, 62, 70, 70, 94, 104, 109, 121, 129, 142, 144, 150, 168, 187, 197], "permittivity_that_each_adds": [0.21, 0.26, 0.28, 0.04, 0.2, 0.25, 0.35, 0.33, 0.23, 1.85, 1.75, 1.75, 0.5, 0.26, 0.14], "other_optical_frequencies_cm-1": [60, 71, 80, 82, 110, 117, 154, 155, 168, 168, 204, 215], "highest_polar_longitudinal_frequency_cm-1": 242}, "ground_state": {"method": "r²SCAN+rVV10", "program": "dft", "energy_above_hull_meV_per_atom": 28, "magnetic_order": "none"}, "notes_on_the_results": {"notes": ["Of the 8.40 that the ions add to the mean permittivity, 1.85 comes from the vibration at 142 cm⁻¹ (kinetic energy 86% S and 12% Ba), 1.75 from that at 144 cm⁻¹ (86% S and 14% Ba) and 1.75 from that at 150 cm⁻¹ (84% S and 15% Ba). The lowest vibration that adds 0.1 or more is at 55 cm⁻¹ (70% Ba and 26% Te), and adds 0.21. The polar vibrations' mean frequency, weighted by what each adds and taken over inverse squares, is 119 cm⁻¹.", "The lowest optical vibration's kinetic energy is 70% Ba and 26% Te, and the highest one's 97% S.", "The structure's symmetry forbids piezoelectricity."]}, "run_times": {"this_property": ["r²SCAN+rVV10 finite-difference Γ-point phonons with their ground state (10 atoms, 48 k-points): 80 s on 16 vCPUs (Intel Xeon).", "r²SCAN DFPT permittivity and Born charges with their ground state (10 atoms, 48 k-points, further k-points of its own for the field's response): 28 s on 16 vCPUs (AMD EPYC).", "Together these used 29 vCPU-minutes."]}}